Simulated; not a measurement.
{"formula": "RhRuF6", "space_group": "P312", "property": "a calculation that gave no result", "of": {"calculation": "magnetocrystalline anisotropy", "settings": {"functional": "r2SCAN", "self-consistent": false}}, "method": {"name": "magnetocrystalline anisotropy, for the crystal as relaxed in r²SCAN", "program": "dft"}, "notes": ["The remaining notes are on the crystal's structure and ground state.", "r²SCAN can choose the wrong magnetic order, or give one to a crystal that really has none."], "caution": "The crystal's structure or ground state is in some doubt; see the notes after the results.", "structure": {"cell": {"a": 4.84, "c": 4.57}, "sites": [["Rh", "1a", 0, 0, 0], ["Ru", "1d", "1/3", "2/3", 0.5], ["F", "6l", 0.3438, 0.0057, 0.2476]], "relaxed_in": "r²SCAN", "starting_structure": "a calculated one from the Alexandria database"}, "ground_state": {"method": "r²SCAN", "program": "dft", "energy_above_hull_meV_per_atom": 18, "magnetic_order": "antiferromagnetic", "kind_of_order_is_decided_in_this_method": false}, "notes_on_the_results": {"notes": ["The anisotropy is not settled, since second variation couldn't be solved, and self-consistent runs alone aren't made for an order of so low a symmetry. The finest k-mesh has 90 points, with a smearing of 0.05 eV.", "The remaining notes are on the crystal's structure and ground state.", "The crystal lies 18 meV per atom above another structure of this formula, one from OQMD in space group R-3.", "The magnetic order is undecided, since the lowest states are too close to rank with confidence.", "The gap depends on the order: in r²SCAN and on the same k-points, another state, with a net moment of 1.0 μB per formula unit, has a gap that is 0.13 eV narrower.", "Without a U, the gap in r²SCAN of a compound with moments on an open d shell can be several times too narrow.", "The ground state leaves out spin–orbit coupling, which is strong on Ru, and can change or remove the moments, and with them the order and any gap."]}, "run_times": {"this_calculation": ["r²SCAN single point with force-theorem magnetic anisotropy, stopped by an error (16 atoms, 90 k-points, spin-polarised): 38 s on 16 vCPUs (AMD EPYC).", "r²SCAN single point (16 atoms, 90 k-points, spin-polarised): 53 s on 4 vCPUs (AMD EPYC).", "pymatgen, Ewald sums of magnetic dipoles: 1 s on 4 vCPUs (AMD EPYC).", "Together these used 14 vCPU-minutes."]}}